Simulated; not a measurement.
{"formula": "Ta2PdS6", "space_group": "C2/m", "property": "point defect", "of": {"defect": "Mn on Ta's site"}, "method": {"name": "r²SCAN+rVV10 supercell at one k-point, searched from several starting structures in PBEsol, corrected for its size, and set against HSE06's band edges", "program": "VASP 6.6.1, with our DFT code for the band edges and the permittivity, and pydefect 0.10.1 for the correction", "known_error": "Twenty-nine levels of Ti to Cu, nearly all in tetrahedral semiconductors, were 0.2 eV from measured ones on average, but both in gaps of over 3.5 eV were 0.8 too high; formation energies were 0.5 eV off for Schottky and Frenkel pairs, nearly all in halides, and a like calculation of neutral oxygen vacancies was 0.8 eV off; those tests had no host whose gap r²SCAN closes."}, "notes": ["Charges from +2 to −2 were calculated, in a supercell of 54 atoms whose images lie 9.8 Å apart. There, at one mean-value k-point, away from Γ, VASP relaxed 27 defect structures with PBEsol, and then, with r²SCAN+rVV10, the best at each charge that the defect held. A relaxation stops, often at its first step in the second functional, once it is predicted to gain under 4 meV more in the first or 8 meV in the second, and that gain is counted. One that runs out of steps may have up to 50 meV left. The size correction (after Kumagai and Oba) uses a static permittivity of 6 to 62 by axis, from our DFT code's perturbation theory with r²SCAN. That functional gives this crystal next to no gap, so the permittivity is a rough one, from a coarse k-mesh that avoids the points of high symmetry, and with the response to a field in HSE06.", "Only the nearest neighbours are listed, so longer bonds may be left out.", "The values leave out spin–orbit coupling."], "caution": "Some of these results are doubtful; see the notes after them.", "values": {"host_band_gap_eV": 0.3, "stable_charges": [0], "further_charges_may_be_stable": true, "transition_levels": [], "formation_energy_with_fermi_level_at_valence_band_top_eV": {"0": 1.32}, "formation_energy_with_fermi_level_in_mid_gap_eV": 1.32, "growth_for_these_energies": {"favours_the_defect": "most", "chemical_potentials_from_elements_at_0_K_eV": {"Mn": -2.4, "Ta": -3.91}, "in_equilibrium_with": ["solid MnS₂ (structure by analogy)", "solid PdS₂ from the Materials Project"]}, "unpaired_electrons": {"0": 2}}, "structure": {"cell": {"a": 11.893, "b": 3.278, "c": 9.992, "beta": 115.71}, "sites": [["Pd", "2a", 0, 0, 0], ["Ta", "4i", 0.3151, 0, 0.7059], ["S", "4i", 0.0128, 0, 0.241], ["S", "4i", 0.2172, 0, 0.1277], ["S", "4i", 0.3397, 0, 0.4592]], "relaxed_in": "r²SCAN+rVV10", "starting_structure": "a measured one from the Crystallography Open Database"}, "ground_state": {"method": "r²SCAN+rVV10", "program": "our DFT code", "energy_above_hull_meV_per_atom": 0, "magnetic_order": "none"}, "notes_on_the_results": {"notes": ["Aligned by the mean electrostatic potential, HSE06's valence-band top lies 0.30 eV below r²SCAN+rVV10's, and its conduction-band bottom 0.09 eV above r²SCAN+rVV10's, whose bands overlap by 0.08 eV with the supercell's settings. Since its bands meet or nearly do, r²SCAN+rVV10's edges needn't be the same states as HSE06's, so whatever rests on them is rough. Unless it is said below, a deep level stays put while those edges move, so its depth changes by that edge's shift.", "The defect is neutral at every Fermi level, with no level in the gap.", "At a charge of 0, with two unpaired electrons and 79% of the atoms' spin on one Mn, it has 7 S at 2.38 to 2.44 Å, where Ta had 7 S at 2.48 to 2.60 Å.", "Where Mn has a partly filled d or f shell, its levels are less sure, since r²SCAN misplaces such a shell. At a charge of −2 a state with two unpaired electrons lay lowest in PBEsol, but had some of its charge in a band. So the one that was kept, with no unpaired electrons, may be an excited state, and that charge more stable than it seems.", "With the Fermi level at the valence-band top, the formation energy is 3.62 eV at a charge of +2 and 3.09 eV at −2. By these runs those charges are never stable, and in a larger cell the defect may not keep them.", "The remaining notes are on the crystal's structure and ground state.", "The ground state's bands, in r²SCAN+rVV10, touch or overlap only slightly, and that functional can close a real gap."]}, "run_times": {"this_property": ["Our DFT code, r²SCAN single point (9 atoms, 54 k-points): 6 s on 4 vCPUs (AMD EPYC).", "Our DFT code, r²SCAN single point (9 atoms, 525 k-points): 9 s on 16 vCPUs (AMD EPYC).", "Our DFT code, r²SCAN single point with band energies, 3 runs (9 atoms, 288 k-points): from 7 s (bands at 63 k-points) to 29 s (bands at 1,215 k-points) on 16 vCPUs, summing to 50 s.", "Our DFT code, r²SCAN single point with band energies (9 atoms, 288 k-points, bands at 25 k-points): 15 s on 4 vCPUs (AMD EPYC).", "Our DFT code, HSE06 single point with band energies, 3 runs (9 atoms, 108 k-points): from 2.1 min (bands at 6 k-points) to 2.4 min (bands at 11 k-points) on 16 vCPUs (AMD EPYC), summing to 6.8 min.", "Our DFT code, HSE06 single point (9 atoms, 108 k-points): 93 s on 16 vCPUs (AMD EPYC).", "Our DFT code, r²SCAN single point with band energies (9 atoms, 108 k-points, bands at 4 k-points): 9 s on 4 vCPUs (AMD EPYC).", "Our DFT code, r²SCAN DFPT permittivity and Born charges with their ground state, stopped by an error (9 atoms, 54 k-points): 68 s on 16 vCPUs (AMD EPYC).", "Our DFT code, HSE06 DFPT permittivity and Born charges with their ground state (9 atoms, 54 k-points): 29 min on 16 vCPUs (AMD EPYC).", "Our DFT code, r²SCAN DFPT Γ-point phonons with their ground state (9 atoms, 54 k-points): 3.5 min on 16 vCPUs (AMD EPYC).", "pydefect, finite-size charge corrections, 26 runs: 2 to 4 s each on 4 vCPUs (AMD EPYC), summing to 70 s.", "Its runs, timed or not, include those on the perfect crystal, and any on an element, but not those behind its hull of competing phases."]}}